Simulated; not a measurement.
{"formula": "Pb4V2O4(Se2O5)(SeO3)4", "space_group": "Fdd2", "property": "relaxed structure and ground state", "method": {"name": "BLYP", "program": "dft", "in_general": "The crystal is relaxed with density functional theory in a plane-wave PAW code, using BLYP, a GGA functional, with spin. DFT starts from a learned potential's guess (PET-MAD or PET-OMat) where that lies near the starting structure, and from the starting structure too where the guess goes far. A few collinear magnetic orders are tried wherever a moment survives, and the relaxation keeps the starting symmetry unless such an order lowers it. All this is at 0 K, for perfectly ordered crystals, without zero-point energy, spin–orbit coupling, a Hubbard U or long-range dispersion forces.", "caveats": ["Spin–orbit coupling, which is left out, may narrow this gap. In our tests on 186 insulators with lead, pooled over methods from PBE and r²SCAN to hybrids and G₀W₀, it took 0.3 eV off the gap in the median, and up to 1.4."]}, "structure": {"cell": {"a": 12.515, "b": 26.98, "c": 13.929}, "sites": [["Pb", "16b", 0.0929, 0.2048, 0], ["Pb", "16b", 0.121, 0.1205, 0.7134], ["V", "16b", 0.1053, 0.1338, 0.2556], ["Se", "16b", 0.0966, 0.0654, 0.9509], ["Se", "16b", 0.1042, 0.4444, 0.7204], ["Se", "16b", 0.1256, 0.0204, 0.5214], ["O", "8a", 0, 0, 0.4595], ["O", "16b", 0.0143, 0.4235, 0.5255], ["O", "16b", 0.0378, 0.3989, 0.7892], ["O", "16b", 0.0432, 0.2084, 0.5438], ["O", "16b", 0.0446, 0.061, 0.8366], ["O", "16b", 0.0762, 0.0473, 0.6238], ["O", "16b", 0.06, 0.1654, 0.1623], ["O", "16b", 0.0726, 0.2162, 0.8113], ["O", "16b", 0.0735, 0.1563, 0.3875], ["O", "16b", 0.083, 0.3322, 0.4696], ["O", "16b", 0.0875, 0.3728, 0.1946]], "relaxed_in": "BLYP", "starting_structure": "a measured one from the Crystallography Open Database", "before_relaxation": {"space_group": "Fdd2", "cell": {"a": 12.215, "b": 25.029, "c": 13.015}, "sites": [["Pb", "16b", 0.1076, 0.2117, 0], ["Pb", "16b", 0.1216, 0.1295, 0.722], ["V", "16b", 0.1074, 0.1321, 0.2568], ["Se", "16b", 0.0979, 0.0598, 0.9608], ["Se", "16b", 0.1096, 0.4501, 0.7256], ["Se", "16b", 0.118, 0.0287, 0.5089], ["O", "8a", 0, 0, 0.4459], ["O", "16b", 0.0154, 0.427, 0.5333], ["O", "16b", 0.0303, 0.4059, 0.7921], ["O", "16b", 0.0435, 0.2107, 0.5601], ["O", "16b", 0.0477, 0.0562, 0.8403], ["O", "16b", 0.0582, 0.0557, 0.6135], ["O", "16b", 0.0593, 0.1678, 0.1602], ["O", "16b", 0.0693, 0.2258, 0.8046], ["O", "16b", 0.0697, 0.1571, 0.3961], ["O", "16b", 0.0772, 0.3317, 0.4604], ["O", "16b", 0.0874, 0.3697, 0.2046]]}}, "values": {"volume_Å3_per_atom": 17.82, "density_g_per_cm3": 4.92, "formation_energy_eV_per_atom": -1.288, "band_gap_eV": 2.33, "least_direct_gap_eV": 2.33, "magnetic_order": "none"}, "measured": ["Measured at an unlisted temperature: a = 12.215 Å, b = 25.029 Å and c = 13.015 Å (Yeon et al., Inorganic Chemistry, 2011; COD 4327891). The relaxed volume is 18.2% larger. In the measured cell, the relaxed fractional coordinates put the farthest atom 0.34 Å from its measured place. One Pb atom's 6 nearest O in the measured crystal lie at a mean of 2.63 Å, and in the relaxed one the same atoms lie at a mean of 2.70 Å. Either the calculation or the measurement may be at fault, since published coordinates are often much less sure than the cell."], "notes_on_the_results": {"notes": ["Relaxed Pb₄V₂O₄(Se₂O₅)(SeO₃)₄: space group Fdd2, 66 atoms in the primitive cell, 17.82 Å³ per atom, 4.92 g/cm³", "Neighbours: Pb1 has 6 O at 2.45 to 2.96 Å [1 more O at 3.22 Å]. Pb2 has 6 O at 2.40 to 2.98 Å [2 more O at 3.23 to 3.26 Å]. V has 5 O (2 at 1.65 to 1.67 and 3 at 1.97 to 2.05 Å, the nearest two 111° apart). Se1, Se2 and Se3 have 3 O at 1.69 to 1.87 Å [SeO₃ trigonal pyramid]. O1 has 2 Se at 1.87 Å (125° apart). O2 has 1 Se at 1.76 Å and 1 V at 1.97 Å (Se–O–V 132°). O3 and O9 have 1 Se at 1.76 to 1.79 Å, 1 V at 1.98 to 2.05 Å (Se–O–V 126 to 132°) and 1 Pb at 2.79 to 2.84 Å. O4 has 1 Se at 1.69 Å and 1 Pb at 2.96 Å (Se–O–Pb 119°). O5 and O11 have 1 Se at 1.72 to 1.76 Å and 2 Pb at 2.50 to 2.83 Å. O6 has 1 Se at 1.72 Å and 1 Pb at 2.40 Å (Se–O–Pb 134°). O7 and O10 have 1 V at 1.65 to 1.67 Å and 1 Pb at 2.45 to 2.53 Å (V–O–Pb 135 to 150°). O8 has 1 Se at 1.69 Å and 2 Pb at 2.66 and 2.98 Å. The shortest Pb–V distance is 3.82 Å.", "DFT ends in this structure both from the starting structure and from a learned potential's guess.", "Formation energy: −1.288 eV per atom, from fcc Pb (space group Fm-3m), bcc V (space group Im-3m), trigonal Se (space group P3_121) and O₂ molecules.", "Magnetism: no moments survive from a start with parallel spins.", "Band gap (BLYP): 2.33 eV, direct, at Γ. Spin–orbit coupling, which is left out, may narrow this gap. In our tests on 186 insulators with lead, pooled over methods from PBE and r²SCAN to hybrids and G₀W₀, it took 0.3 eV off the gap in the median, and up to 1.4."]}, "run_times": {"this_calculation": ["The learned potential PET-OMat, first guess at the structure, which DFT may not use (66 atoms): 19 s on 4 vCPUs (Intel Xeon).", "BLYP single point, 3 runs (66 atoms): from 25 s (9 k-points, spin-polarised) to 52 s (32 k-points) on 16 vCPUs, summing to 1.7 min.", "BLYP relaxation, 3 runs (66 atoms, 9 k-points): from 15 s (2 steps) to 46 s (11 steps) on 16 vCPUs (AMD EPYC), summing to 1.8 min.", "BLYP single point with band energies, 2 runs (66 atoms, 9 k-points): 20 s (bands at 4 k-points) and 87 s (bands at 40 k-points) on 16 vCPUs (AMD EPYC).", "Together these used 85 vCPU-minutes."]}}